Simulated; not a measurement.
{"formula": "SrCd(SO4)2", "space_group": "P-3", "property": "band gap", "method": {"name": "HSE06, without phonons or spin–orbit coupling, but for the values that name the coupling", "program": "dft"}, "notes": ["HSE06's band edges were sought on its k-mesh, at points where the ground state's bands lie at or near their edges, and where its own levels pointed to a narrower gap. So a place that symmetry doesn't fix is usually taken from those bands, and is only rough.", "Coordinates of k are in the reciprocal axes of the conventional cell."], "structure": {"cell": {"a": 5.024, "c": 7.526}, "sites": [["Sr", "1a", 0, 0, 0], ["Cd", "1b", 0, 0, 0.5], ["S", "2d", "1/3", "2/3", 0.2299], ["O", "2d", "1/3", "2/3", 0.0337], ["O", "6g", 0.089, 0.3615, 0.2919]], "relaxed_in": "r²SCAN", "starting_structure": "a calculated one from the Alexandria database"}, "values": {"band_gap_eV": 6.36, "gap_type": "indirect", "valence_top_at": "A", "conduction_bottom_at": "Γ", "least_direct_gap_eV": 6.61, "least_direct_gap_at": "near k = (0, 0, 0.09)", "band_gap_with_spin_orbit_eV": 6.35}, "ground_state": {"method": "r²SCAN", "program": "dft", "energy_above_hull_meV_per_atom": 35, "band_gap_eV": 5.14, "magnetic_order": "none"}, "notes_on_the_results": {"notes": ["The gap with spin–orbit coupling is HSE06's, less the 0.01 eV that the coupling takes from the gap in r²SCAN on this structure."], "on_the_method": {"known_error": "In our tests on 19 crystals other than halides to which it gave over 6 eV, HSE06 missed the measured gap, mostly an edge of absorption, by 0.65 eV on average, and was usually too narrow."}}, "run_times": {"this_property": ["HSE06 single point with band energies (12 atoms, 36 k-points, bands at 3 k-points): 19 s on 16 vCPUs (Intel Xeon).", "r²SCAN+SOC single point with band energies (12 atoms, 75 k-points, with a search for the band edges over many further k-points): 7 s on 16 vCPUs (Intel Xeon).", "Together these used 6.9 vCPU-minutes.", "Of these, the runs added for a study of the band edges with spin–orbit coupling (methods run: r²SCAN+SOC) used 1.9 vCPU-minutes.", "A calculation may also rest on runs that weren't added for it."]}}